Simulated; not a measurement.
{"formula": "Na3Ca2NbS6", "space_group": "C2/m", "property": "band gap", "method": {"name": "HSE06, without phonons or spin–orbit coupling, but for the values that name the coupling", "program": "dft", "known_error": "In our tests on 150 semiconductors to which it gave 1 to 4 eV, HSE06 missed the measured gap by 0.3 eV on average, and was up to about 1 eV too narrow in ionic ones."}, "notes": ["Coordinates of k are in the reciprocal axes of the conventional cell."], "structure": {"cell": {"a": 6.782, "b": 11.751, "c": 6.913, "beta": 109.34}, "sites": [["Na", "2a", 0, 0, 0], ["Na", "4g", 0, 0.3308, 0], ["Ca", "4h", 0, 0.1667, 0.5], ["Nb", "2d", 0, 0.5, 0.5], ["S", "4i", 0.2754, 0, 0.7201], ["S", "8j", 0.2252, 0.3496, 0.7242]], "relaxed_in": "r²SCAN", "starting_structure": "a calculated one from the Alexandria database"}, "values": {"band_gap_eV": 1.93, "gap_type": "indirect", "valence_top_at": "Γ", "conduction_bottom_at": "zone-boundary point k = (0.5, 0.5, −0.5)", "least_direct_gap_eV": 2.09, "least_direct_gap_at": "Γ", "band_gap_with_spin_orbit_eV": 1.9}, "ground_state": {"method": "r²SCAN", "program": "dft", "energy_above_hull_meV_per_atom": 29, "band_gap_eV": 1.38, "magnetic_order": "none"}, "notes_on_the_results": {"notes": ["The gap with spin–orbit coupling is HSE06's, less the 0.03 eV that the coupling takes from the gap in r²SCAN on this structure."]}, "run_times": {"this_property": ["HSE06 single point (12 atoms, 4×4×4 k-mesh): 10 s on 16 vCPUs (AMD EPYC).", "r²SCAN+SOC single point with band energies (12 atoms, 36 k-points, with a search for the band edges over many further k-points): 9 s on 16 vCPUs (Intel Xeon).", "Together these used 5.1 vCPU-minutes.", "Of these, the runs added for a study of the band edges with spin–orbit coupling (methods run: r²SCAN+SOC) used 2.4 vCPU-minutes.", "A calculation may also rest on runs that weren't added for it."]}}